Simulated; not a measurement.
{"material": "amorphous ErYO₃ on GaN", "family": "amorphous insulators on GaN and silicon carbide", "design": {"channel": "GaN", "host": "Y", "guest": "Er", "share": 0.5, "nitrogen": 0}, "what": "one periodic stack of amorphous ErYO₃ and GaN(0001), with two interfaces", "formula": "Er21Ga120Y21H18N120O72", "method": "Quenched from the melt with the learned potential PET-MAD, and partly relaxed in r²SCAN (our DFT code) with the channel's inner planes held. The barriers use this stack's line-up, HSE06 edges for the channel, and dielectric-dependent PBE0 edges for the vibrating glass. The channel is two mirrored halves, whose backs are capped with hydrogen and face each other across a gap.", "check_against_measurements": {"summary": "Barriers for holes were compared with 18 photoemission values from three groups, mostly of simple oxides on GaN. A change of insulator within one group's values was 0.63 eV off, against 1.03 eV for predicting no change, but among the metal oxides alone it was hardly better than predicting no change. Barriers for electrons failed the same check (1.6 eV off, no better than no change), and oxynitrides, the interface's own dipole and the other properties are unchecked.", "properties": {"barrier for holes": {"bar": "missed, with an error in a change of 0.63 eV, where 0.5 was allowed and predicting no change gives 1.03", "least_change_taken_as_resolved": "0.65 eV"}}, "failed": {"barrier for electrons": "an error in a change of 1.63 eV, against a bar of 0.50 and 1.60 for predicting no change"}}, "known_limit": "Against 12 measured cases on GaN and SiC, ten of this method's conduction edges were within about 0.8 eV, as often high as low. MgO's was about 3 eV too low, and that of an oxide of Al and Ti 1.5 eV too high. So a change in the barrier for electrons between insulators was no better than predicting none. Where our DFT code holds a lanthanide's 4f shell in the core, it uses pslibrary's PAW files with an added f projector. That projector was set by agreement with VASP, so a repeat in VASP isn't wholly independent.", "caveats": ["The learned potential treated Er as Y. DFT has Er with its 4f shell in the core, so the edges leave out any 4f levels.", "By our own rule, a cell is partly crystallised if its cations' strongest Bragg peak is over half a perfect crystal's. Glassy ones have 0.15 to 0.4 of it, and some lie between.", "The hybrid's gaps of these glasses can miss those of real films by about 2 eV either way. Silica's is 9.9 eV against a measured 8.9 (Afanas'ev and Stesmans, 2000), and MgO's barriers on GaN are 2.3 eV for holes and 0.1 for electrons, against a measured 1.2 and 2.8 (Supardan and colleagues, 2019)."], "quench_ps": 13.8, "partly_crystallised": false, "strongest_bragg_peak_of_the_cations": 0.458, "barriers_ev": {"electrons": 0.754, "holes": 1.512}, "r2scan_gap_at_one_k_point_ev": 2.224, "largest_force_left_ev_angstrom": 0.052, "structure_from_learned_potential": {"lattice_angstrom": [[9.567, 5.524, 0.0], [-9.567, 5.524, 0.0], [0.0, 0.0, 46.141]], "sites_fractional": [["Ga", 0.0001, 0.5053, 0.6052], ["Ga", 0.1772, 0.8384, 0.6097], ["Ga", 0.0035, 0.0005, 0.6072], ["Ga", 0.1609, 0.3324, 0.6089], ["Ga", 0.3309, 0.6611, 0.6096], ["Ga", 0.334, 0.1719, 0.6081], ["Ga", 0.5099, 0.506, 0.6082], ["Ga", 0.6657, 0.836, 0.6101], ["Ga", 0.5026, 0.9997, 0.61], ["Ga", 0.6641, 0.3272, 0.6067], ["Ga", 0.8374, 0.6725, 0.6069], ["Ga", 0.8354, 0.1669, 0.6073], ["N", 0.1715, 0.6711, 0.5939], ["N", 0.3399, 0.0071, 0.595], ["N", 0.1674, 0.1704, 0.5941], ["N", 0.3349, 0.4962, 0.5954], ["N", 0.4971, 0.8312, 0.5954], ["N", 0.5017, 0.336, 0.594], ["N", 0.6707, 0.6731, 0.5941], ["N", 0.8339, 0.9982, 0.5944], ["N", 0.6668, 0.1622, 0.5937], ["N", 0.8289, 0.5005, 0.5936], ["N", 0.0077, 0.8348, 0.5942], ["N", 0.9999, 0.3362, 0.5937], ["Ga", 0.1684, 0.6684, 0.5519], ["Ga", 0.3346, 0.0009, 0.5525], ["Ga", 0.167, 0.1675, 0.5519], ["Ga", 0.3334, 0.4994, 0.5526], ["Ga", 0.4996, 0.8331, 0.5528], ["Ga", 0.5, 0.3337, 0.5518], ["Ga", 0.667, 0.6679, 0.5519], ["Ga", 0.8328, 0.999, 0.5521], ["Ga", 0.6662, 0.1653, 0.5517], ["Ga", 0.8322, 0.5, 0.5514], ["Ga", 0.0017, 0.8336, 0.5519], ["Ga", 0.0002, 0.3332, 0.5515], ["N", 0.0, 0.5, 0.5379], ["N", 0.1667, 0.8333, 0.5379], ["N", 0.0, 0.0, 0.5379], ["N", 0.1667, 0.3333, 0.5379], ["N", 0.3333, 0.6667, 0.5379], ["N", 0.3333, 0.1667, 0.5379], ["N", 0.5, 0.5, 0.5379], ["N", 0.6667, 0.8333, 0.5379], ["N", 0.5, 0.0, 0.5379], ["N", 0.6667, 0.3333, 0.5379], ["N", 0.8333, 0.6667, 0.5379], ["N", 0.8333, 0.1667, 0.5379], ["Ga", 0.0, 0.5, 0.4955], ["Ga", 0.1667, 0.8333, 0.4955], ["Ga", 0.0, 0.0, 0.4955], ["Ga", 0.1667, 0.3333, 0.4955], ["Ga", 0.3333, 0.6667, 0.4955], ["Ga", 0.3333, 0.1667, 0.4955], ["Ga", 0.5, 0.5, 0.4955], ["Ga", 0.6667, 0.8333, 0.4955], ["Ga", 0.5, 0.0, 0.4955], ["Ga", 0.6667, 0.3333, 0.4955], ["Ga", 0.8333, 0.6667, 0.4955], ["Ga", 0.8333, 0.1667, 0.4955], ["N", 0.1667, 0.6667, 0.4816], ["N", 0.3333, 1.0, 0.4816], ["N", 0.1667, 0.1667, 0.4816], ["N", 0.3333, 0.5, 0.4816], ["N", 0.5, 0.8333, 0.4816], ["N", 0.5, 0.3333, 0.4816], ["N", 0.6667, 0.6667, 0.4816], ["N", 0.8333, 1.0, 0.4816], ["N", 0.6667, 0.1667, 0.4816], ["N", 0.8333, 0.5, 0.4816], ["N", 0.0, 0.8333, 0.4816], ["N", 1.0, 0.3333, 0.4816], ["Ga", 0.1667, 0.6667, 0.4392], ["Ga", 0.3333, 1.0, 0.4392], ["Ga", 0.1667, 0.1667, 0.4392], ["Ga", 0.3333, 0.5, 0.4392], ["Ga", 0.5, 0.8333, 0.4392], ["Ga", 0.5, 0.3333, 0.4392], ["Ga", 0.6667, 0.6667, 0.4392], ["Ga", 0.8333, 1.0, 0.4392], ["Ga", 0.6667, 0.1667, 0.4392], ["Ga", 0.8333, 0.5, 0.4392], ["Ga", 0.0, 0.8333, 0.4392], ["Ga", 1.0, 0.3333, 0.4392], ["N", 0.0, 0.5, 0.4254], ["N", 0.1667, 0.8333, 0.4254], ["N", 0.0, 0.0, 0.4254], ["N", 0.1667, 0.3333, 0.4254], ["N", 0.3333, 0.6667, 0.4254], ["N", 0.3333, 0.1667, 0.4254], ["N", 0.5, 0.5, 0.4254], ["N", 0.6667, 0.8333, 0.4254], ["N", 0.5, 0.0, 0.4254], ["N", 0.6667, 0.3333, 0.4254], ["N", 0.8333, 0.6667, 0.4254], ["N", 0.8333, 0.1667, 0.4254], ["Ga", 0.0, 0.5, 0.3829], ["Ga", 0.1667, 0.8333, 0.3829], ["Ga", 0.0, 0.0, 0.3829], ["Ga", 0.1667, 0.3333, 0.3829], ["Ga", 0.3333, 0.6667, 0.3829], ["Ga", 0.3333, 0.1667, 0.3829], ["Ga", 0.5, 0.5, 0.3829], ["Ga", 0.6667, 0.8333, 0.3829], ["Ga", 0.5, 0.0, 0.3829], ["Ga", 0.6667, 0.3333, 0.3829], ["Ga", 0.8333, 0.6667, 0.3829], ["Ga", 0.8333, 0.1667, 0.3829], ["N", 0.1667, 0.6667, 0.3691], ["N", 0.3333, 1.0, 0.3691], ["N", 0.1667, 0.1667, 0.3691], ["N", 0.3333, 0.5, 0.3691], ["N", 0.5, 0.8333, 0.3691], ["N", 0.5, 0.3333, 0.3691], ["N", 0.6667, 0.6667, 0.3691], ["N", 0.8333, 1.0, 0.3691], ["N", 0.6667, 0.1667, 0.3691], ["N", 0.8333, 0.5, 0.3691], ["N", 0.0, 0.8333, 0.3691], ["N", 1.0, 0.3333, 0.3691], ["H", 0.3333, 1.0, 0.347], ["H", 0.1667, 0.1667, 0.347], ["H", 0.3333, 0.5, 0.347], ["H", 0.5, 0.8333, 0.347], ["H", 0.6667, 0.6667, 0.347], ["H", 0.6667, 0.1667, 0.347], ["H", 0.8333, 0.5, 0.347], ["H", 0.0, 0.8333, 0.347], ["H", 1.0, 0.3333, 0.347], ["Ga", 0.9877, 0.4965, 0.9983], ["Ga", 0.1693, 0.8347, 0.9981], ["Ga", 0.9988, 0.998, 0.0015], ["Ga", 0.1734, 0.336, 0.9995], ["Ga", 0.3311, 0.6625, 0.9956], ["Ga", 0.3266, 0.1674, 0.0004], ["Ga", 0.5144, 0.5045, 0.0011], ["Ga", 0.6625, 0.8383, 0.9994], ["Ga", 0.4987, 0.0009, 0.9974], ["Ga", 0.6581, 0.3284, 0.0002], ["Ga", 0.838, 0.6748, 0.0005], ["Ga", 0.8361, 0.1669, 0.0094], ["N", 0.1624, 0.6598, 0.0114], ["N", 0.3357, 0.0034, 0.0132], ["N", 0.1617, 0.1676, 0.0149], ["N", 0.3408, 0.5031, 0.0126], ["N", 0.4917, 0.8317, 0.0125], ["N", 0.4961, 0.3303, 0.0149], ["N", 0.6727, 0.6776, 0.0145], ["N", 0.8314, 0.9984, 0.0156], ["N", 0.6668, 0.1655, 0.0141], ["N", 0.8255, 0.4988, 0.0136], ["N", 0.0061, 0.836, 0.0148], ["N", 0.0036, 0.3372, 0.0135], ["Ga", 0.167, 0.6662, 0.0547], ["Ga", 0.3335, 0.0002, 0.0555], ["Ga", 0.1664, 0.167, 0.0566], ["Ga", 0.3351, 0.5017, 0.0554], ["Ga", 0.498, 0.8327, 0.0551], ["Ga", 0.499, 0.3328, 0.0566], ["Ga", 0.6678, 0.6683, 0.0564], ["Ga", 0.8329, 0.9971, 0.0578], ["Ga", 0.6638, 0.166, 0.0571], ["Ga", 0.8325, 0.5001, 0.0559], ["Ga", 0.0015, 0.8333, 0.0564], ["Ga", 0.0033, 0.3367, 0.057], ["N", 0.0, 0.5, 0.0702], ["N", 0.1667, 0.8333, 0.0702], ["N", 0.0, 0.0, 0.0702], ["N", 0.1667, 0.3333, 0.0702], ["N", 0.3333, 0.6667, 0.0702], ["N", 0.3333, 0.1667, 0.0702], ["N", 0.5, 0.5, 0.0702], ["N", 0.6667, 0.8333, 0.0702], ["N", 0.5, 0.0, 0.0702], ["N", 0.6667, 0.3333, 0.0702], ["N", 0.8333, 0.6667, 0.0702], ["N", 0.8333, 0.1667, 0.0702], ["Ga", 0.0, 0.5, 0.1126], ["Ga", 0.1667, 0.8333, 0.1126], ["Ga", 0.0, 0.0, 0.1126], ["Ga", 0.1667, 0.3333, 0.1126], ["Ga", 0.3333, 0.6667, 0.1126], ["Ga", 0.3333, 0.1667, 0.1126], ["Ga", 0.5, 0.5, 0.1126], ["Ga", 0.6667, 0.8333, 0.1126], ["Ga", 0.5, 0.0, 0.1126], ["Ga", 0.6667, 0.3333, 0.1126], ["Ga", 0.8333, 0.6667, 0.1126], ["Ga", 0.8333, 0.1667, 0.1126], ["N", 0.1667, 0.6667, 0.1265], ["N", 0.3333, 1.0, 0.1265], ["N", 0.1667, 0.1667, 0.1265], ["N", 0.3333, 0.5, 0.1265], ["N", 0.5, 0.8333, 0.1265], ["N", 0.5, 0.3333, 0.1265], ["N", 0.6667, 0.6667, 0.1265], ["N", 0.8333, 1.0, 0.1265], ["N", 0.6667, 0.1667, 0.1265], ["N", 0.8333, 0.5, 0.1265], ["N", 0.0, 0.8333, 0.1265], ["N", 1.0, 0.3333, 0.1265], ["Ga", 0.1667, 0.6667, 0.1689], ["Ga", 0.3333, 1.0, 0.1689], ["Ga", 0.1667, 0.1667, 0.1689], ["Ga", 0.3333, 0.5, 0.1689], ["Ga", 0.5, 0.8333, 0.1689], ["Ga", 0.5, 0.3333, 0.1689], ["Ga", 0.6667, 0.6667, 0.1689], ["Ga", 0.8333, 1.0, 0.1689], ["Ga", 0.6667, 0.1667, 0.1689], ["Ga", 0.8333, 0.5, 0.1689], ["Ga", 0.0, 0.8333, 0.1689], ["Ga", 1.0, 0.3333, 0.1689], ["N", 0.0, 0.5, 0.1827], ["N", 0.1667, 0.8333, 0.1827], ["N", 0.0, 0.0, 0.1827], ["N", 0.1667, 0.3333, 0.1827], ["N", 0.3333, 0.6667, 0.1827], ["N", 0.3333, 0.1667, 0.1827], ["N", 0.5, 0.5, 0.1827], ["N", 0.6667, 0.8333, 0.1827], ["N", 0.5, 0.0, 0.1827], ["N", 0.6667, 0.3333, 0.1827], ["N", 0.8333, 0.6667, 0.1827], ["N", 0.8333, 0.1667, 0.1827], ["Ga", 0.0, 0.5, 0.2252], ["Ga", 0.1667, 0.8333, 0.2252], ["Ga", 0.0, 0.0, 0.2252], ["Ga", 0.1667, 0.3333, 0.2252], ["Ga", 0.3333, 0.6667, 0.2252], ["Ga", 0.3333, 0.1667, 0.2252], ["Ga", 0.5, 0.5, 0.2252], ["Ga", 0.6667, 0.8333, 0.2252], ["Ga", 0.5, 0.0, 0.2252], ["Ga", 0.6667, 0.3333, 0.2252], ["Ga", 0.8333, 0.6667, 0.2252], ["Ga", 0.8333, 0.1667, 0.2252], ["N", 0.1667, 0.6667, 0.239], ["N", 0.3333, 1.0, 0.239], ["N", 0.1667, 0.1667, 0.239], ["N", 0.3333, 0.5, 0.239], ["N", 0.5, 0.8333, 0.239], ["N", 0.5, 0.3333, 0.239], ["N", 0.6667, 0.6667, 0.239], ["N", 0.8333, 1.0, 0.239], ["N", 0.6667, 0.1667, 0.239], ["N", 0.8333, 0.5, 0.239], ["N", 0.0, 0.8333, 0.239], ["N", 1.0, 0.3333, 0.239], ["H", 0.3333, 1.0, 0.2611], ["H", 0.1667, 0.1667, 0.2611], ["H", 0.3333, 0.5, 0.2611], ["H", 0.5, 0.8333, 0.2611], ["H", 0.6667, 0.6667, 0.2611], ["H", 0.6667, 0.1667, 0.2611], ["H", 0.8333, 0.5, 0.2611], ["H", 0.0, 0.8333, 0.2611], ["H", 1.0, 0.3333, 0.2611], ["Y", 0.0946, 0.1457, 0.933], ["Y", 0.9753, 0.6198, 0.8606], ["O", 0.6627, 0.3039, 0.6462], ["O", 0.3118, 0.6027, 0.7756], ["Y", 0.4208, 0.4961, 0.9343], ["O", 0.5348, 0.5177, 0.6489], ["O", 0.21, 0.8695, 0.6493], ["O", 0.2732, 0.4077, 0.835], ["Er", 0.7994, 0.8189, 0.9352], ["Y", 0.3706, 0.0562, 0.6761], ["Y", 0.6057, 0.7238, 0.8657], ["O", 0.2517, 0.423, 0.8995], ["Y", 0.1048, 0.4913, 0.6755], ["Er", 0.25, 0.5681, 0.8655], ["Er", 0.5464, 0.3631, 0.7347], ["O", 0.717, 0.5332, 0.7088], ["O", 0.4264, 0.9264, 0.7114], ["O", 0.5865, 0.5314, 0.8466], ["Y", 0.6866, 0.6959, 0.678], ["O", 0.3733, 0.369, 0.7146], ["O", 0.3381, 0.1969, 0.6485], ["O", 0.9381, 0.7555, 0.8294], ["O", 0.5241, 0.7363, 0.8224], ["O", 0.7857, 0.4377, 0.8375], ["Er", 0.266, 0.4829, 0.7369], ["O", 0.1183, 0.5851, 0.8346], ["O", 0.383, 0.1511, 0.7544], ["O", 0.4782, 0.3578, 0.9067], ["O", 0.843, 0.6847, 0.6478], ["O", 0.2962, 0.1754, 0.9614], ["Y", 0.7581, 0.4974, 0.9381], ["O", 0.5807, 0.6922, 0.913], ["Er", 0.884, 0.5157, 0.7341], ["O", 0.9925, 0.5276, 0.6441], ["O", 0.5391, 0.1176, 0.7972], ["O", 0.8764, 0.3677, 0.6964], ["O", 0.6444, 0.8263, 0.65], ["O", 0.9247, 0.9721, 0.9027], ["O", 0.3357, 0.6429, 0.9545], ["Er", 0.0189, 0.8726, 0.7875], ["O", 0.7292, 0.3305, 0.9051], ["Y", 0.7621, 0.8905, 0.737], ["Er", 0.6189, 0.3679, 0.8699], ["Er", 0.3782, 0.9487, 0.8644], ["O", 0.7769, 0.7843, 0.7815], ["O", 0.1568, 0.8468, 0.8678], ["O", 0.1909, 0.98, 0.7072], ["Y", 0.1033, 0.5745, 0.7879], ["O", 0.0939, 0.2658, 0.7127], ["O", 0.885, 0.6739, 0.9011], ["Y", 0.1245, 0.8063, 0.9175], ["Y", 0.7675, 0.2788, 0.8036], ["O", 0.2757, 0.6329, 0.7052], ["O", 0.88, 0.8852, 0.699], ["Er", 0.9112, 0.2431, 0.7412], ["O", 0.3107, 0.6278, 0.649], ["O", 0.0017, 0.0475, 0.763], ["O", 0.7096, 0.0236, 0.7655], ["Er", 0.4911, 0.8469, 0.9277], ["Y", 0.744, 0.586, 0.8078], ["Er", 0.0937, 0.2241, 0.8079], ["Y", 0.2118, 0.7839, 0.7246], ["O", 0.7963, 0.8993, 0.8499], ["O", 0.6652, 0.0262, 0.9037], ["O", 0.4324, 0.1859, 0.8523], ["O", 0.7791, 0.1266, 0.8321], ["O", 0.5088, 0.9968, 0.6513], ["O", 0.8425, 0.1622, 0.6469], ["Y", 0.1017, 0.4591, 0.9323], ["Y", 0.7448, 0.1903, 0.9364], ["O", 0.8674, 0.6942, 0.9611], ["O", 0.6645, 0.8704, 0.9605], ["O", 0.1406, 0.3267, 0.6506], ["O", 0.1143, 0.6045, 0.898], ["O", 0.163, 0.0548, 0.8138], ["O", 0.0204, 0.6644, 0.6996], ["Er", 0.5479, 0.0788, 0.748], ["O", 0.2594, 0.3181, 0.7743], ["O", 0.7846, 0.0768, 0.7087], ["O", 0.5769, 0.5146, 0.9633], ["O", 0.5787, 0.7409, 0.7116], ["Er", 0.3966, 0.1946, 0.8007], ["O", 0.063, 0.4837, 0.7421], ["Y", 0.0295, 0.8427, 0.6735], ["O", 0.1397, 0.7831, 0.7681], ["Er", 0.2898, 0.2746, 0.8724], ["O", 0.1952, 0.8419, 0.9596], ["O", 0.9699, 0.9892, 0.9626], ["O", 0.5491, 0.2071, 0.7051], ["Er", 0.1934, 0.1504, 0.7366], ["O", 0.4243, 0.7721, 0.8758], ["Er", 0.3428, 0.3723, 0.6678], ["Y", 0.02, 0.9432, 0.8613], ["O", 0.185, 0.3501, 0.9595], ["O", 0.6361, 0.2962, 0.9606], ["Er", 0.7036, 0.9245, 0.8077], ["O", 0.7344, 0.2927, 0.7522], ["O", 0.0653, 0.1626, 0.8563], ["O", 0.9533, 0.24, 0.9187], ["O", 0.934, 0.4518, 0.959], ["Er", 0.8064, 0.4877, 0.6675], ["Y", 0.8514, 0.1027, 0.8758], ["Er", 0.6958, 0.165, 0.6771], ["O", 0.0205, 0.0023, 0.6465], ["Er", 0.4233, 0.1494, 0.9323], ["O", 0.5255, 0.0262, 0.9576], ["Er", 0.9578, 0.1082, 0.6758], ["Y", 0.4596, 0.794, 0.6781], ["O", 0.9769, 0.3185, 0.7892], ["Y", 0.422, 0.5281, 0.8021], ["O", 0.5479, 0.4251, 0.7849], ["O", 0.8819, 0.5447, 0.7814], ["O", 0.214, 0.0929, 0.902], ["O", 0.3644, 0.9482, 0.9092]]}, "structure_after_r2scan": {"lattice_angstrom": [[9.567, 5.524, 0.0], [-9.567, 5.524, 0.0], [0.0, 0.0, 46.141]], "sites_fractional": [["Ga", 0.9999, 0.5047, 0.6052], ["Ga", 0.1764, 0.8377, 0.61], ["Ga", 0.0031, 0.0001, 0.6079], ["Ga", 0.1618, 0.3324, 0.609], ["Ga", 0.3304, 0.6618, 0.6094], ["Ga", 0.3343, 0.1705, 0.6083], ["Ga", 0.507, 0.5043, 0.6085], ["Ga", 0.6651, 0.8345, 0.6103], ["Ga", 0.5032, 0.9995, 0.6104], ["Ga", 0.665, 0.3274, 0.6074], ["Ga", 0.8365, 0.6709, 0.6072], ["Ga", 0.8354, 0.1659, 0.608], ["N", 0.1707, 0.6709, 0.5939], ["N", 0.34, 0.0059, 0.5952], ["N", 0.1675, 0.1695, 0.5944], ["N", 0.3342, 0.4966, 0.5953], ["N", 0.4976, 0.8315, 0.5955], ["N", 0.502, 0.3354, 0.5944], ["N", 0.6696, 0.6713, 0.5945], ["N", 0.8337, 0.9975, 0.5947], ["N", 0.6674, 0.1623, 0.5941], ["N", 0.8289, 0.5, 0.5937], ["N", 0.0069, 0.8343, 0.5947], ["N", 0.9998, 0.3352, 0.594], ["Ga", 0.1683, 0.6685, 0.5519], ["Ga", 0.3347, 0.0008, 0.5526], ["Ga", 0.167, 0.1674, 0.5521], ["Ga", 0.3333, 0.4995, 0.5525], ["Ga", 0.4997, 0.8334, 0.5528], ["Ga", 0.5002, 0.3338, 0.5521], ["Ga", 0.6669, 0.6677, 0.5521], ["Ga", 0.8328, 0.999, 0.5524], ["Ga", 0.6663, 0.1653, 0.552], ["Ga", 0.8321, 0.5, 0.5515], ["Ga", 0.0016, 0.8336, 0.5522], ["Ga", 0.0001, 0.333, 0.5517], ["N", 0.0, 0.5, 0.5379], ["N", 0.1667, 0.8333, 0.5379], ["N", 0.0, 0.0, 0.5379], ["N", 0.1667, 0.3333, 0.5379], ["N", 0.3333, 0.6667, 0.5379], ["N", 0.3333, 0.1667, 0.5379], ["N", 0.5, 0.5, 0.5379], ["N", 0.6667, 0.8333, 0.5379], ["N", 0.5, 0.0, 0.5379], ["N", 0.6667, 0.3333, 0.5379], ["N", 0.8333, 0.6667, 0.5379], ["N", 0.8333, 0.1667, 0.5379], ["Ga", 0.0, 0.5, 0.4955], ["Ga", 0.1667, 0.8333, 0.4955], ["Ga", 0.0, 0.0, 0.4955], ["Ga", 0.1667, 0.3333, 0.4955], ["Ga", 0.3333, 0.6667, 0.4955], ["Ga", 0.3333, 0.1667, 0.4955], ["Ga", 0.5, 0.5, 0.4955], ["Ga", 0.6667, 0.8333, 0.4955], ["Ga", 0.5, 0.0, 0.4955], ["Ga", 0.6667, 0.3333, 0.4955], ["Ga", 0.8333, 0.6667, 0.4955], ["Ga", 0.8333, 0.1667, 0.4955], ["N", 0.1667, 0.6667, 0.4816], ["N", 0.3333, 1.0, 0.4816], ["N", 0.1667, 0.1667, 0.4816], ["N", 0.3333, 0.5, 0.4816], ["N", 0.5, 0.8333, 0.4816], ["N", 0.5, 0.3333, 0.4816], ["N", 0.6667, 0.6667, 0.4816], ["N", 0.8333, 1.0, 0.4816], ["N", 0.6667, 0.1667, 0.4816], ["N", 0.8333, 0.5, 0.4816], ["N", 0.0, 0.8333, 0.4816], ["N", 1.0, 0.3333, 0.4816], ["Ga", 0.1667, 0.6667, 0.4392], ["Ga", 0.3333, 1.0, 0.4392], ["Ga", 0.1667, 0.1667, 0.4392], ["Ga", 0.3333, 0.5, 0.4392], ["Ga", 0.5, 0.8333, 0.4392], ["Ga", 0.5, 0.3333, 0.4392], ["Ga", 0.6667, 0.6667, 0.4392], ["Ga", 0.8333, 1.0, 0.4392], ["Ga", 0.6667, 0.1667, 0.4392], ["Ga", 0.8333, 0.5, 0.4392], ["Ga", 0.0, 0.8333, 0.4392], ["Ga", 1.0, 0.3333, 0.4392], ["N", 0.0, 0.5, 0.4254], ["N", 0.1667, 0.8333, 0.4254], ["N", 0.0, 0.0, 0.4254], ["N", 0.1667, 0.3333, 0.4254], ["N", 0.3333, 0.6667, 0.4254], ["N", 0.3333, 0.1667, 0.4254], ["N", 0.5, 0.5, 0.4254], ["N", 0.6667, 0.8333, 0.4254], ["N", 0.5, 0.0, 0.4254], ["N", 0.6667, 0.3333, 0.4254], ["N", 0.8333, 0.6667, 0.4254], ["N", 0.8333, 0.1667, 0.4254], ["Ga", 0.0, 0.5, 0.3829], ["Ga", 0.1667, 0.8333, 0.3829], ["Ga", 0.0, 0.0, 0.3829], ["Ga", 0.1667, 0.3333, 0.3829], ["Ga", 0.3333, 0.6667, 0.3829], ["Ga", 0.3333, 0.1667, 0.3829], ["Ga", 0.5, 0.5, 0.3829], ["Ga", 0.6667, 0.8333, 0.3829], ["Ga", 0.5, 0.0, 0.3829], ["Ga", 0.6667, 0.3333, 0.3829], ["Ga", 0.8333, 0.6667, 0.3829], ["Ga", 0.8333, 0.1667, 0.3829], ["N", 0.1667, 0.6667, 0.3691], ["N", 0.3333, 1.0, 0.3691], ["N", 0.1667, 0.1667, 0.3691], ["N", 0.3333, 0.5, 0.3691], ["N", 0.5, 0.8333, 0.3691], ["N", 0.5, 0.3333, 0.3691], ["N", 0.6667, 0.6667, 0.3691], ["N", 0.8333, 1.0, 0.3691], ["N", 0.6667, 0.1667, 0.3691], ["N", 0.8333, 0.5, 0.3691], ["N", 0.0, 0.8333, 0.3691], ["N", 1.0, 0.3333, 0.3691], ["H", 0.3333, 1.0, 0.347], ["H", 0.1667, 0.1667, 0.347], ["H", 0.3333, 0.5, 0.347], ["H", 0.5, 0.8333, 0.347], ["H", 0.6667, 0.6667, 0.347], ["H", 0.6667, 0.1667, 0.347], ["H", 0.8333, 0.5, 0.347], ["H", 0.0, 0.8333, 0.347], ["H", 1.0, 0.3333, 0.347], ["Ga", 0.9877, 0.4961, 0.9977], ["Ga", 0.168, 0.8316, 0.9978], ["Ga", 0.9975, 0.9978, 0.0008], ["Ga", 0.1736, 0.3355, 0.9989], ["Ga", 0.3314, 0.6624, 0.9953], ["Ga", 0.3265, 0.1649, 0.9991], ["Ga", 0.5126, 0.5019, 0.0006], ["Ga", 0.6606, 0.836, 0.9997], ["Ga", 0.4988, 0.0002, 0.9969], ["Ga", 0.6576, 0.3274, 0.0], ["Ga", 0.836, 0.6748, 0.9998], ["Ga", 0.8354, 0.1655, 0.0096], ["N", 0.1623, 0.6582, 0.0115], ["N", 0.3345, 0.001, 0.0126], ["N", 0.1624, 0.1667, 0.0142], ["N", 0.3404, 0.5025, 0.0123], ["N", 0.4911, 0.8313, 0.0125], ["N", 0.4947, 0.328, 0.0146], ["N", 0.6706, 0.6749, 0.0144], ["N", 0.8304, 0.9967, 0.0156], ["N", 0.6661, 0.1645, 0.0141], ["N", 0.8258, 0.4991, 0.013], ["N", 0.005, 0.8355, 0.0141], ["N", 0.0034, 0.3364, 0.013], ["Ga", 0.167, 0.6659, 0.0546], ["Ga", 0.3333, 0.0001, 0.0551], ["Ga", 0.1667, 0.1669, 0.0561], ["Ga", 0.3352, 0.5017, 0.0551], ["Ga", 0.4976, 0.8326, 0.0551], ["Ga", 0.4985, 0.3323, 0.0563], ["Ga", 0.6675, 0.6679, 0.0562], ["Ga", 0.8328, 0.9968, 0.0577], ["Ga", 0.6635, 0.1659, 0.057], ["Ga", 0.8324, 0.5004, 0.0556], ["Ga", 0.0013, 0.8333, 0.056], ["Ga", 0.0037, 0.337, 0.0567], ["N", 0.0, 0.5, 0.0702], ["N", 0.1667, 0.8333, 0.0702], ["N", 0.0, 0.0, 0.0702], ["N", 0.1667, 0.3333, 0.0702], ["N", 0.3333, 0.6667, 0.0702], ["N", 0.3333, 0.1667, 0.0702], ["N", 0.5, 0.5, 0.0702], ["N", 0.6667, 0.8333, 0.0702], ["N", 0.5, 0.0, 0.0702], ["N", 0.6667, 0.3333, 0.0702], ["N", 0.8333, 0.6667, 0.0702], ["N", 0.8333, 0.1667, 0.0702], ["Ga", 0.0, 0.5, 0.1126], ["Ga", 0.1667, 0.8333, 0.1126], ["Ga", 0.0, 0.0, 0.1126], ["Ga", 0.1667, 0.3333, 0.1126], ["Ga", 0.3333, 0.6667, 0.1126], ["Ga", 0.3333, 0.1667, 0.1126], ["Ga", 0.5, 0.5, 0.1126], ["Ga", 0.6667, 0.8333, 0.1126], ["Ga", 0.5, 0.0, 0.1126], ["Ga", 0.6667, 0.3333, 0.1126], ["Ga", 0.8333, 0.6667, 0.1126], ["Ga", 0.8333, 0.1667, 0.1126], ["N", 0.1667, 0.6667, 0.1265], ["N", 0.3333, 1.0, 0.1265], ["N", 0.1667, 0.1667, 0.1265], ["N", 0.3333, 0.5, 0.1265], ["N", 0.5, 0.8333, 0.1265], ["N", 0.5, 0.3333, 0.1265], ["N", 0.6667, 0.6667, 0.1265], ["N", 0.8333, 1.0, 0.1265], ["N", 0.6667, 0.1667, 0.1265], ["N", 0.8333, 0.5, 0.1265], ["N", 0.0, 0.8333, 0.1265], ["N", 1.0, 0.3333, 0.1265], ["Ga", 0.1667, 0.6667, 0.1689], ["Ga", 0.3333, 1.0, 0.1689], ["Ga", 0.1667, 0.1667, 0.1689], ["Ga", 0.3333, 0.5, 0.1689], ["Ga", 0.5, 0.8333, 0.1689], ["Ga", 0.5, 0.3333, 0.1689], ["Ga", 0.6667, 0.6667, 0.1689], ["Ga", 0.8333, 1.0, 0.1689], ["Ga", 0.6667, 0.1667, 0.1689], ["Ga", 0.8333, 0.5, 0.1689], ["Ga", 0.0, 0.8333, 0.1689], ["Ga", 1.0, 0.3333, 0.1689], ["N", 0.0, 0.5, 0.1827], ["N", 0.1667, 0.8333, 0.1827], ["N", 0.0, 0.0, 0.1827], ["N", 0.1667, 0.3333, 0.1827], ["N", 0.3333, 0.6667, 0.1827], ["N", 0.3333, 0.1667, 0.1827], ["N", 0.5, 0.5, 0.1827], ["N", 0.6667, 0.8333, 0.1827], ["N", 0.5, 0.0, 0.1827], ["N", 0.6667, 0.3333, 0.1827], ["N", 0.8333, 0.6667, 0.1827], ["N", 0.8333, 0.1667, 0.1827], ["Ga", 0.0, 0.5, 0.2252], ["Ga", 0.1667, 0.8333, 0.2252], ["Ga", 0.0, 0.0, 0.2252], ["Ga", 0.1667, 0.3333, 0.2252], ["Ga", 0.3333, 0.6667, 0.2252], ["Ga", 0.3333, 0.1667, 0.2252], ["Ga", 0.5, 0.5, 0.2252], ["Ga", 0.6667, 0.8333, 0.2252], ["Ga", 0.5, 0.0, 0.2252], ["Ga", 0.6667, 0.3333, 0.2252], ["Ga", 0.8333, 0.6667, 0.2252], ["Ga", 0.8333, 0.1667, 0.2252], ["N", 0.1667, 0.6667, 0.239], ["N", 0.3333, 1.0, 0.239], ["N", 0.1667, 0.1667, 0.239], ["N", 0.3333, 0.5, 0.239], ["N", 0.5, 0.8333, 0.239], ["N", 0.5, 0.3333, 0.239], ["N", 0.6667, 0.6667, 0.239], ["N", 0.8333, 1.0, 0.239], ["N", 0.6667, 0.1667, 0.239], ["N", 0.8333, 0.5, 0.239], ["N", 0.0, 0.8333, 0.239], ["N", 1.0, 0.3333, 0.239], ["H", 0.3333, 1.0, 0.2611], ["H", 0.1667, 0.1667, 0.2611], ["H", 0.3333, 0.5, 0.2611], ["H", 0.5, 0.8333, 0.2611], ["H", 0.6667, 0.6667, 0.2611], ["H", 0.6667, 0.1667, 0.2611], ["H", 0.8333, 0.5, 0.2611], ["H", 0.0, 0.8333, 0.2611], ["H", 1.0, 0.3333, 0.2611], ["Y", 0.1015, 0.1453, 0.9321], ["Y", 0.9788, 0.6193, 0.8594], ["O", 0.6691, 0.3079, 0.6469], ["O", 0.308, 0.599, 0.7746], ["Y", 0.4238, 0.5019, 0.9332], ["O", 0.5224, 0.5122, 0.6493], ["O", 0.2078, 0.8698, 0.6497], ["O", 0.2795, 0.4111, 0.8341], ["Er", 0.7974, 0.827, 0.9351], ["Y", 0.3705, 0.0522, 0.677], ["Y", 0.6099, 0.7292, 0.8647], ["O", 0.2554, 0.4273, 0.8981], ["Y", 0.1073, 0.49, 0.6751], ["Er", 0.254, 0.572, 0.8651], ["Er", 0.5444, 0.3592, 0.7343], ["O", 0.7174, 0.5246, 0.7091], ["O", 0.4251, 0.9238, 0.7121], ["O", 0.5933, 0.5368, 0.8462], ["Y", 0.6813, 0.6869, 0.6779], ["O", 0.3714, 0.3627, 0.7149], ["O", 0.3396, 0.1928, 0.6487], ["O", 0.9476, 0.7569, 0.8274], ["O", 0.5371, 0.7403, 0.8203], ["O", 0.7861, 0.4369, 0.8378], ["Er", 0.2603, 0.4756, 0.7368], ["O", 0.1156, 0.5725, 0.8343], ["O", 0.3843, 0.1513, 0.7541], ["O", 0.4795, 0.3649, 0.9052], ["O", 0.8405, 0.6796, 0.6483], ["O", 0.2981, 0.165, 0.9598], ["Y", 0.7558, 0.4956, 0.9377], ["O", 0.5834, 0.6974, 0.9122], ["Er", 0.8826, 0.5018, 0.7339], ["O", 0.993, 0.5262, 0.644], ["O", 0.5405, 0.1221, 0.7957], ["O", 0.8776, 0.3655, 0.6955], ["O", 0.6424, 0.8209, 0.6502], ["O", 0.9355, 0.9664, 0.9019], ["O", 0.3378, 0.6448, 0.954], ["Er", 0.0218, 0.8759, 0.7868], ["O", 0.6945, 0.3001, 0.9054], ["Y", 0.7577, 0.8842, 0.7367], ["Er", 0.6183, 0.3707, 0.8691], ["Er", 0.3809, 0.9537, 0.8647], ["O", 0.787, 0.7868, 0.7808], ["O", 0.1622, 0.8477, 0.867], ["O", 0.1883, 0.9783, 0.708], ["Y", 0.099, 0.5664, 0.7878], ["O", 0.0922, 0.2567, 0.7128], ["O", 0.8849, 0.6497, 0.9005], ["Y", 0.1259, 0.8017, 0.9166], ["Y", 0.7666, 0.2756, 0.8037], ["O", 0.2748, 0.628, 0.7058], ["O", 0.8755, 0.8816, 0.6988], ["Er", 0.9115, 0.2291, 0.7431], ["O", 0.3083, 0.6349, 0.6488], ["O", 0.0047, 0.0561, 0.7635], ["O", 0.7092, 0.0199, 0.7656], ["Er", 0.4928, 0.848, 0.9276], ["Y", 0.748, 0.585, 0.8071], ["Er", 0.103, 0.2271, 0.8073], ["Y", 0.2104, 0.7801, 0.7253], ["O", 0.806, 0.9004, 0.8488], ["O", 0.678, 0.0112, 0.9057], ["O", 0.4357, 0.1932, 0.851], ["O", 0.7684, 0.1181, 0.8331], ["O", 0.5119, 0.9988, 0.6519], ["O", 0.8421, 0.1586, 0.6476], ["Y", 0.1046, 0.4589, 0.9317], ["Y", 0.7447, 0.1849, 0.9362], ["O", 0.8529, 0.6949, 0.9601], ["O", 0.6592, 0.865, 0.9608], ["O", 0.1451, 0.3274, 0.6506], ["O", 0.1231, 0.6054, 0.897], ["O", 0.1677, 0.057, 0.8123], ["O", 0.0192, 0.6588, 0.7002], ["Er", 0.5504, 0.0794, 0.748], ["O", 0.2625, 0.3199, 0.7737], ["O", 0.783, 0.0734, 0.7087], ["O", 0.5698, 0.5058, 0.9628], ["O", 0.5764, 0.7341, 0.7118], ["Er", 0.4008, 0.1982, 0.7999], ["O", 0.0585, 0.4684, 0.7425], ["Y", 0.0272, 0.8411, 0.6743], ["O", 0.1278, 0.7728, 0.7679], ["Er", 0.2954, 0.2822, 0.8715], ["O", 0.1789, 0.8208, 0.9593], ["O", 0.9658, 0.9947, 0.962], ["O", 0.5501, 0.2042, 0.7057], ["Er", 0.1952, 0.1507, 0.737], ["O", 0.425, 0.7786, 0.8734], ["Er", 0.3385, 0.3604, 0.6685], ["Y", 0.0316, 0.9498, 0.8595], ["O", 0.1881, 0.3488, 0.9588], ["O", 0.6375, 0.2944, 0.9607], ["Er", 0.7149, 0.9275, 0.8074], ["O", 0.7399, 0.2831, 0.7511], ["O", 0.0712, 0.1667, 0.8552], ["O", 0.9558, 0.2409, 0.9175], ["O", 0.9356, 0.4524, 0.958], ["Er", 0.8134, 0.4885, 0.6684], ["Y", 0.8564, 0.1004, 0.8753], ["Er", 0.6988, 0.1677, 0.6777], ["O", 0.017, 0.0011, 0.6473], ["Er", 0.435, 0.161, 0.9296], ["O", 0.5254, 0.023, 0.957], ["Er", 0.9533, 0.1034, 0.6769], ["Y", 0.4595, 0.7922, 0.6786], ["O", 0.9749, 0.307, 0.79], ["Y", 0.4258, 0.5308, 0.8008], ["O", 0.5498, 0.424, 0.784], ["O", 0.8748, 0.5245, 0.7813], ["O", 0.2259, 0.1032, 0.9], ["O", 0.371, 0.9537, 0.909]]}, "definitions": "The barrier for holes is the channel's valence edge less the insulator's, and that for electrons is the insulator's conduction edge less the channel's. By our own rule, the glass's valence edge passes over one filled level for every 20 anions, which in oxides usually puts it 0.2 to 0.7 eV under the highest, and with nitrogen can put it further. Its conduction edge passes over up to as many empty levels that are spread over fewer than ten atoms.", "run_times": ["r²SCAN and HSE06 on the channel's crystal in our DFT code (4 atoms): 11 s on 16 vCPUs (Intel Xeon).", "melt, quench and vibrations of the glass with PET-MAD, 6 runs (100 atoms): 722 to 1,623 s each on 4 vCPUs (Intel Xeon).", "r²SCAN relaxation of the glass in our DFT code, 6 runs (100 atoms): 269 to 690 s each on 16 vCPUs (Intel Xeon).", "levels of the glass in our DFT code, once with HSE06 and twice with dielectric-dependent PBE0, 6 runs (100 atoms): 216 to 736 s each on 16 vCPUs (AMD EPYC, Intel Xeon).", "melt and quench of the insulator on the channel with PET-MAD, 10 runs (282 atoms): 687 to 2,097 s each on 16 vCPUs (AMD EPYC, Intel Xeon).", "r²SCAN relaxation of the stack in our DFT code, 10 runs (372 atoms): 693 to 1,261 s each on 16 vCPUs (Intel Xeon)."]}